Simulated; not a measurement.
{"formula": "NaRaRhF6", "space_group": "P312", "property": "refractive index and optical absorption", "method": {"name": "r²SCAN by independent particles, moved to HSE06's gap, without excitons, local fields, phonons or spin–orbit coupling", "program": "dft", "known_error": "In our tests on 54 crystals with direct gaps over 1.2 eV, it missed the refractive index measured below the gap by 3% on average, while Abbe numbers were about a quarter too high, and absorption near the edge was often only half the measured."}, "notes": ["If this gap lies between the filled and the empty d levels of Rh, excitations within that shell can absorb light far below it.", "The onsets share the error of HSE06's gap. In our tests on 13 compounds of Ru, Rh or Os without moments, to which it gave under 2.3 eV, HSE06's gap was always wider than the measured one, by 0.35 eV on average.", "The remaining notes are on the crystal's structure and ground state.", "Nearly all the compounds of Ra from which the hull is built are copies of like elements' compounds, so a missing competing phase is likelier than usual.", "In our tests on compounds of Rh, Ir, Pd, Pt or Au with oxygen or a halogen, the gap in r²SCAN was typically 30 to 50% narrower than HSE06's, which may itself be too wide.", "With spin–orbit coupling a gap in r²SCAN is usually too narrow, so it needn't be nearer the real one than the gap without."], "caution": "Some of these results are doubtful; see the notes after them.", "structure": {"cell": {"a": 5.636, "c": 5.684}, "sites": [["Na", "1a", 0, 0, 0], ["Ra", "1d", "1/3", "2/3", 0.5], ["Rh", "1e", "2/3", "1/3", 0], ["F", "6l", 0.3718, 0.0524, 0.7983]], "relaxed_in": "r²SCAN", "starting_structure": "a guess, made by putting other elements into a known structure and scaling its cell"}, "values": {"refractive_index_at_long_wavelengths": 1.51, "electronic_permittivity": 2.29, "refractive_index_at_589_nm": 1.53, "refractive_index_at_589_nm_by_polarisation": {"across c": 1.52, "along c": 1.53}, "birefringence_at_long_wavelengths": 0.006, "birefringence_at_589_nm": 0.007, "abbe_number": 60, "onset_of_direct_absorption_at_1_per_μm_eV": 4.69, "onset_above_band_gap_eV": 0.03, "onset_of_direct_absorption_at_10_per_μm_eV": 7.76, "direct_absorption_at_589_nm_per_μm": 0, "efficiency_of_an_ideal_solar_cell_0.5_μm_thick_by_direct_absorption_percent": 0.0}, "ground_state": {"method": "r²SCAN", "program": "dft", "energy_above_hull_meV_per_atom": 0, "magnetic_order": "none"}, "notes_on_the_results": {"notes": ["Every transition is moved up by 1.89 eV, which makes the least direct gap 4.68 eV, as in HSE06. That is also its band gap, to within 0.02 eV.", "The transition across r²SCAN's least direct gap, at L, is forbidden or nearly so: its Kane energy 2|p|²/m is under 0.01 eV. No transition at that point up to 3.0 eV higher has a mean Kane energy of 1 eV.", "The polarisations' onsets lie close together: their spread, from where one reaches 1 per μm to where all do, is 0.03 eV.", "Up to 12 eV, the mean ε₂, smoothed by 0.1 eV, has peaks of 3.9 at 8.3 eV and 6.9 at 9.2 eV.", "Spin–orbit coupling, which is left out, narrows the least direct gap by 0.14 eV, and may move the onsets by as much."]}, "run_times": {"this_property": ["HSE06 single point with band energies (9 atoms, 4×4×4 k-mesh, bands at 7 k-points): 31 s on 16 vCPUs (Intel Xeon).", "r²SCAN single point with independent-particle optics, 2 runs (9 atoms, 5×5×5 k-mesh): 22 s (1 k-point for the optics, 26 empty bands) and 8.3 min (42 empty bands, k·p interpolation between the k-points) on 4 vCPUs (Intel Xeon).", "Together these used 43 vCPU-minutes."]}}